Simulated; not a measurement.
{"series": "A free film of polar orthorhombic (Pca2₁) Hf0.5Zr0.5O2 with (111) faces, 2 layers of cations thick, at its crystal's own lattice", "what_changes": "what cancels the polarisation's bound charge", "about": "These values are gathered from the members' own records, and the series may have further members that aren't given here. A pair of members is compared in the methods that have both. The methods disagree on it if two put it in opposite orders, each by more than any stated margin, and it's otherwise too close to tell if one is within that margin. Signs are counted likewise. A percentage is null where the mean size is within the margin. Agreement between methods doesn't show that they're right.", "quantities": [{"quantity": "the film's gap, in eV", "methods_and_checks": [{"for": ["nothing"], "about": "Single points, in VASP unless another code is named, on r²SCAN+rVV10 structures that the learned potential PET-MAD searched, at 0 K with static nuclei. One-shot HSE06 is HSE06's energy and levels on r²SCAN+rVV10's orbitals, without self-consistency. The crystals' ionisation energies in HSE06, one-shot or self-consistent, against 9 from photoemission on oxides and GaN: 7% off on average (our mark is 10%), and 3 are too large in size; the changes between them are 71% off (mark 50%), and 24 of 27 go the right way. This missed our marks. A search with twice the effort, from another seed, found a lower form, by over 0.02 J/m², in 0 of 40 bare films that keep their phase. The largest gain was 0.00 J/m², or 0% of their mean surface energy. The records give the forms so found, but a film with no such start may have missed as much. One-shot gaps are wider than self-consistent ones by 10% in TiO2, 32% in CeO2, and within 5% of them in our other compounds that had both."}, {"for": ["1 × (F⁻ added on the polarisation's positive face and O replaced by F on its negative one)"], "about": "Single points, in VASP unless another code is named, on r²SCAN+rVV10 structures that the learned potential PET-MAD searched, at 0 K with static nuclei. One-shot HSE06 is HSE06's energy and levels on r²SCAN+rVV10's orbitals, without self-consistency. The crystals' ionisation energies in HSE06, one-shot or self-consistent, against 9 from photoemission on oxides and GaN: 7% off on average (our mark is 10%), and 3 are too large in size; the changes between them are 71% off (mark 50%), and 24 of 27 go the right way. This missed our marks. A search with twice the effort, from another seed, found a lower form, by over 0.02 J/m², in 3 of 34 films with an ending or moved ions that keep their phase. The largest gain was 0.09 J/m², or 8% of their mean surface energy. The records give the forms so found, but a film with no such start may have missed as much. One-shot gaps are wider than self-consistent ones by 10% in TiO2, 32% in CeO2, and within 5% of them in our other compounds that had both."}, {"for": ["1 × (OH⁻ added on the polarisation's positive face and H⁺ added on its negative one)"], "about": "Single points, in VASP unless another code is named, on r²SCAN+rVV10 structures that the learned potential PET-MAD searched, at 0 K with static nuclei. One-shot HSE06 is HSE06's energy and levels on r²SCAN+rVV10's orbitals, without self-consistency. The crystals' ionisation energies in HSE06, one-shot or self-consistent, against 9 from photoemission on oxides and GaN: 7% off on average (our mark is 10%), and 3 are too large in size; the changes between them are 71% off (mark 50%), and 24 of 27 go the right way. This missed our marks. A search with twice the effort, from another seed, found a lower form, by over 0.02 J/m², in 3 of 34 films with an ending or moved ions that keep their phase. The largest gain was 0.09 J/m², or 8% of their mean surface energy. The records give the forms so found, but a film with no such start may have missed as much. With hydrogen on the faces, the levels depend on which of several nearly tied arrangements is lowest. In 33 of our first 94 watered films with several forms, those within 0.1 eV of each other differed by over 0.5 eV in the vacuum's step, and by up to 1.9 eV, or 30% of an ionisation energy. One-shot gaps are wider than self-consistent ones by 10% in TiO2, 32% in CeO2, and within 5% of them in our other compounds that had both."}], "members": [{"member": "nothing", "note": "Its faces have over 11 μC/cm² of uncancelled charge. Its polar shift is only rough, and can be off by up to 40% of the crystal's. It's taken from its middle cations' bonded anions alone, as the film is too thin or too rearranged for their whole cages.", "r²SCAN+rVV10": 3.99, "one-shot HSE06": 5.2, "HSE06": 5.06}, {"member": "1 × (F⁻ added on the polarisation's positive face and O replaced by F on its negative one)", "note": "Its polar shift is only rough, and can be off by up to 40% of the crystal's. It's taken from its middle cations' bonded anions alone, as the film is too thin or too rearranged for their whole cages.", "r²SCAN+rVV10": 4.25, "one-shot HSE06": 5.46, "HSE06": 5.35}, {"member": "1 × (OH⁻ added on the polarisation's positive face and H⁺ added on its negative one)", "note": "Its polar shift is only rough, and can be off by up to 40% of the crystal's. It's taken from its middle cations' bonded anions alone, as the film is too thin or too rearranged for their whole cages.", "r²SCAN+rVV10": 4.11, "one-shot HSE06": 5.31, "HSE06": 5.19}], "agreement": {"margin": 0.05, "all methods": {"on_each_member's_sign": {"agree": 3, "disagree": 0}, "on_each_pair's_order": {"agree": 3, "disagree": 0}}, "one-shot HSE06 against r²SCAN+rVV10": {"on_each_member's_sign": {"agree": 3, "disagree": 0}, "on_each_pair's_order": {"agree": 3, "disagree": 0}, "mean_difference": 1.21, "mean_absolute_difference_as_percent_of_the_mean_size": 29.3, "mean_absolute_difference_in_changes_between_members_as_percent_of_their_mean_size": 3.8}, "HSE06 against r²SCAN+rVV10": {"on_each_member's_sign": {"agree": 3, "disagree": 0}, "on_each_pair's_order": {"agree": 3, "disagree": 0}, "mean_difference": 1.08, "mean_absolute_difference_as_percent_of_the_mean_size": 26.3, "mean_absolute_difference_in_changes_between_members_as_percent_of_their_mean_size": 11.5}}}, {"quantity": "the crystal's ionisation energy through the film's faces, as their mean, in eV", "methods_and_checks": [{"for": ["nothing"], "about": "Single points, in VASP unless another code is named, on r²SCAN+rVV10 structures that the learned potential PET-MAD searched, at 0 K with static nuclei. One-shot HSE06 is HSE06's energy and levels on r²SCAN+rVV10's orbitals, without self-consistency. The crystals' ionisation energies in HSE06, one-shot or self-consistent, against 9 from photoemission on oxides and GaN: 7% off on average (our mark is 10%), and 3 are too large in size; the changes between them are 71% off (mark 50%), and 24 of 27 go the right way. This missed our marks. A search with twice the effort, from another seed, found a lower form, by over 0.02 J/m², in 0 of 40 bare films that keep their phase. The largest gain was 0.00 J/m², or 0% of their mean surface energy. The records give the forms so found, but a film with no such start may have missed as much. One-shot gaps are wider than self-consistent ones by 10% in TiO2, 32% in CeO2, and within 5% of them in our other compounds that had both."}, {"for": ["1 × (F⁻ added on the polarisation's positive face and O replaced by F on its negative one)"], "about": "Single points, in VASP unless another code is named, on r²SCAN+rVV10 structures that the learned potential PET-MAD searched, at 0 K with static nuclei. One-shot HSE06 is HSE06's energy and levels on r²SCAN+rVV10's orbitals, without self-consistency. The crystals' ionisation energies in HSE06, one-shot or self-consistent, against 9 from photoemission on oxides and GaN: 7% off on average (our mark is 10%), and 3 are too large in size; the changes between them are 71% off (mark 50%), and 24 of 27 go the right way. This missed our marks. A search with twice the effort, from another seed, found a lower form, by over 0.02 J/m², in 3 of 34 films with an ending or moved ions that keep their phase. The largest gain was 0.09 J/m², or 8% of their mean surface energy. The records give the forms so found, but a film with no such start may have missed as much. One-shot gaps are wider than self-consistent ones by 10% in TiO2, 32% in CeO2, and within 5% of them in our other compounds that had both."}, {"for": ["1 × (OH⁻ added on the polarisation's positive face and H⁺ added on its negative one)"], "about": "Single points, in VASP unless another code is named, on r²SCAN+rVV10 structures that the learned potential PET-MAD searched, at 0 K with static nuclei. One-shot HSE06 is HSE06's energy and levels on r²SCAN+rVV10's orbitals, without self-consistency. The crystals' ionisation energies in HSE06, one-shot or self-consistent, against 9 from photoemission on oxides and GaN: 7% off on average (our mark is 10%), and 3 are too large in size; the changes between them are 71% off (mark 50%), and 24 of 27 go the right way. This missed our marks. A search with twice the effort, from another seed, found a lower form, by over 0.02 J/m², in 3 of 34 films with an ending or moved ions that keep their phase. The largest gain was 0.09 J/m², or 8% of their mean surface energy. The records give the forms so found, but a film with no such start may have missed as much. With hydrogen on the faces, the levels depend on which of several nearly tied arrangements is lowest. In 33 of our first 94 watered films with several forms, those within 0.1 eV of each other differed by over 0.5 eV in the vacuum's step, and by up to 1.9 eV, or 30% of an ionisation energy. One-shot gaps are wider than self-consistent ones by 10% in TiO2, 32% in CeO2, and within 5% of them in our other compounds that had both."}], "members": [{"member": "nothing", "note": "Its faces have over 11 μC/cm² of uncancelled charge. Its polar shift is only rough, and can be off by up to 40% of the crystal's. It's taken from its middle cations' bonded anions alone, as the film is too thin or too rearranged for their whole cages."}, {"member": "1 × (F⁻ added on the polarisation's positive face and O replaced by F on its negative one)", "note": "Its polar shift is only rough, and can be off by up to 40% of the crystal's. It's taken from its middle cations' bonded anions alone, as the film is too thin or too rearranged for their whole cages.", "r²SCAN+rVV10": 7.53, "one-shot HSE06": 8.28, "HSE06": 8.27}, {"member": "1 × (OH⁻ added on the polarisation's positive face and H⁺ added on its negative one)", "note": "Its polar shift is only rough, and can be off by up to 40% of the crystal's. It's taken from its middle cations' bonded anions alone, as the film is too thin or too rearranged for their whole cages.", "r²SCAN+rVV10": 6.77, "one-shot HSE06": 7.52, "HSE06": 7.49}], "agreement": {"margin": 0.05, "all methods": {"on_each_member's_sign": {"agree": 2, "disagree": 0}, "on_each_pair's_order": {"agree": 1, "disagree": 0}}, "one-shot HSE06 against r²SCAN+rVV10": {"on_each_member's_sign": {"agree": 2, "disagree": 0}, "on_each_pair's_order": {"agree": 1, "disagree": 0}, "mean_difference": 0.75, "mean_absolute_difference_as_percent_of_the_mean_size": 10.5, "mean_absolute_difference_in_changes_between_members_as_percent_of_their_mean_size": 0.0}, "HSE06 against r²SCAN+rVV10": {"on_each_member's_sign": {"agree": 2, "disagree": 0}, "on_each_pair's_order": {"agree": 1, "disagree": 0}, "mean_difference": 0.73, "mean_absolute_difference_as_percent_of_the_mean_size": 10.2, "mean_absolute_difference_in_changes_between_members_as_percent_of_their_mean_size": 2.6}}}, {"quantity": "the mean surface stress, in N/m", "methods_and_checks": [{"for": ["nothing"], "about": "Single points, in VASP unless another code is named, on r²SCAN+rVV10 structures that the learned potential PET-MAD searched, at 0 K with static nuclei. One-shot HSE06 is HSE06's energy and levels on r²SCAN+rVV10's orbitals, without self-consistency. It hasn't been checked against measurements. A search with twice the effort, from another seed, found a lower form, by over 0.02 J/m², in 0 of 40 bare films that keep their phase. The largest gain was 0.00 J/m², or 0% of their mean surface energy. The records give the forms so found, but a film with no such start may have missed as much."}, {"for": ["1 × (F⁻ added on the polarisation's positive face and O replaced by F on its negative one)", "1 × (OH⁻ added on the polarisation's positive face and H⁺ added on its negative one)"], "about": "Single points, in VASP unless another code is named, on r²SCAN+rVV10 structures that the learned potential PET-MAD searched, at 0 K with static nuclei. One-shot HSE06 is HSE06's energy and levels on r²SCAN+rVV10's orbitals, without self-consistency. It hasn't been checked against measurements. A search with twice the effort, from another seed, found a lower form, by over 0.02 J/m², in 3 of 34 films with an ending or moved ions that keep their phase. The largest gain was 0.09 J/m², or 8% of their mean surface energy. The records give the forms so found, but a film with no such start may have missed as much."}], "members": [{"member": "nothing", "note": "Its faces have over 11 μC/cm² of uncancelled charge. Its polar shift is only rough, and can be off by up to 40% of the crystal's. It's taken from its middle cations' bonded anions alone, as the film is too thin or too rearranged for their whole cages."}, {"member": "1 × (F⁻ added on the polarisation's positive face and O replaced by F on its negative one)", "note": "Its polar shift is only rough, and can be off by up to 40% of the crystal's. It's taken from its middle cations' bonded anions alone, as the film is too thin or too rearranged for their whole cages.", "r²SCAN+rVV10": 3.36}, {"member": "1 × (OH⁻ added on the polarisation's positive face and H⁺ added on its negative one)", "note": "Its polar shift is only rough, and can be off by up to 40% of the crystal's. It's taken from its middle cations' bonded anions alone, as the film is too thin or too rearranged for their whole cages.", "r²SCAN+rVV10": 3.98}]}, {"quantity": "the vacuum's level beside the polarisation's negative face, over that beside its positive one, in eV", "methods_and_checks": [{"for": ["nothing"], "about": "Single points, in VASP unless another code is named, on r²SCAN+rVV10 structures that the learned potential PET-MAD searched, at 0 K with static nuclei. One-shot HSE06 is HSE06's energy and levels on r²SCAN+rVV10's orbitals, without self-consistency. It hasn't been checked against measurements. A search with twice the effort, from another seed, found a lower form, by over 0.02 J/m², in 0 of 40 bare films that keep their phase. The largest gain was 0.00 J/m², or 0% of their mean surface energy. The records give the forms so found, but a film with no such start may have missed as much."}, {"for": ["1 × (F⁻ added on the polarisation's positive face and O replaced by F on its negative one)"], "about": "Single points, in VASP unless another code is named, on r²SCAN+rVV10 structures that the learned potential PET-MAD searched, at 0 K with static nuclei. One-shot HSE06 is HSE06's energy and levels on r²SCAN+rVV10's orbitals, without self-consistency. It hasn't been checked against measurements. A search with twice the effort, from another seed, found a lower form, by over 0.02 J/m², in 3 of 34 films with an ending or moved ions that keep their phase. The largest gain was 0.09 J/m², or 8% of their mean surface energy. The records give the forms so found, but a film with no such start may have missed as much."}, {"for": ["1 × (OH⁻ added on the polarisation's positive face and H⁺ added on its negative one)"], "about": "Single points, in VASP unless another code is named, on r²SCAN+rVV10 structures that the learned potential PET-MAD searched, at 0 K with static nuclei. One-shot HSE06 is HSE06's energy and levels on r²SCAN+rVV10's orbitals, without self-consistency. It hasn't been checked against measurements. A search with twice the effort, from another seed, found a lower form, by over 0.02 J/m², in 3 of 34 films with an ending or moved ions that keep their phase. The largest gain was 0.09 J/m², or 8% of their mean surface energy. The records give the forms so found, but a film with no such start may have missed as much. With hydrogen on the faces, the levels depend on which of several nearly tied arrangements is lowest. In 33 of our first 94 watered films with several forms, those within 0.1 eV of each other differed by over 0.5 eV in the vacuum's step, and by up to 1.9 eV, or 30% of an ionisation energy."}], "members": [{"member": "nothing", "note": "Its faces have over 11 μC/cm² of uncancelled charge. Its polar shift is only rough, and can be off by up to 40% of the crystal's. It's taken from its middle cations' bonded anions alone, as the film is too thin or too rearranged for their whole cages.", "r²SCAN+rVV10": 0.76, "r²SCAN": 0.76, "PBEsol": 0.7, "LDA": 0.7}, {"member": "1 × (F⁻ added on the polarisation's positive face and O replaced by F on its negative one)", "note": "Its polar shift is only rough, and can be off by up to 40% of the crystal's. It's taken from its middle cations' bonded anions alone, as the film is too thin or too rearranged for their whole cages.", "r²SCAN+rVV10": -0.53, "r²SCAN": -0.54, "PBEsol": -0.49, "LDA": -0.47}, {"member": "1 × (OH⁻ added on the polarisation's positive face and H⁺ added on its negative one)", "note": "Its polar shift is only rough, and can be off by up to 40% of the crystal's. It's taken from its middle cations' bonded anions alone, as the film is too thin or too rearranged for their whole cages.", "r²SCAN+rVV10": -0.39, "r²SCAN": -0.39, "PBEsol": -0.37, "LDA": -0.37}], "agreement": {"margin": 0.05, "all methods": {"on_each_member's_sign": {"agree": 3, "disagree": 0}, "on_each_pair's_order": {"agree": 3, "disagree": 0}}, "r²SCAN against r²SCAN+rVV10": {"on_each_member's_sign": {"agree": 3, "disagree": 0}, "on_each_pair's_order": {"agree": 3, "disagree": 0}, "mean_difference": -0.00333, "mean_absolute_difference_as_percent_of_the_mean_size": 0.6, "mean_absolute_difference_in_changes_between_members_as_percent_of_their_mean_size": 0.8}, "PBEsol against r²SCAN+rVV10": {"on_each_member's_sign": {"agree": 3, "disagree": 0}, "on_each_pair's_order": {"agree": 3, "disagree": 0}, "mean_difference": 0.0, "mean_absolute_difference_as_percent_of_the_mean_size": 7.1, "mean_absolute_difference_in_changes_between_members_as_percent_of_their_mean_size": 7.8}, "LDA against r²SCAN+rVV10": {"on_each_member's_sign": {"agree": 3, "disagree": 0}, "on_each_pair's_order": {"agree": 3, "disagree": 0}, "mean_difference": 0.00667, "mean_absolute_difference_as_percent_of_the_mean_size": 8.3, "mean_absolute_difference_in_changes_between_members_as_percent_of_their_mean_size": 9.3}}}, {"quantity": "the polar shift in the film's middle, as a percentage of the crystal's", "methods_and_checks": [{"for": ["nothing"], "about": "Single points, in VASP unless another code is named, on r²SCAN+rVV10 structures that the learned potential PET-MAD searched, at 0 K with static nuclei. One-shot HSE06 is HSE06's energy and levels on r²SCAN+rVV10's orbitals, without self-consistency. It hasn't been checked against measurements. A search with twice the effort, from another seed, found a lower form, by over 0.02 J/m², in 0 of 40 bare films that keep their phase. The largest gain was 0.00 J/m², or 0% of their mean surface energy. The records give the forms so found, but a film with no such start may have missed as much."}, {"for": ["1 × (F⁻ added on the polarisation's positive face and O replaced by F on its negative one)"], "about": "Single points, in VASP unless another code is named, on r²SCAN+rVV10 structures that the learned potential PET-MAD searched, at 0 K with static nuclei. One-shot HSE06 is HSE06's energy and levels on r²SCAN+rVV10's orbitals, without self-consistency. It hasn't been checked against measurements. A search with twice the effort, from another seed, found a lower form, by over 0.02 J/m², in 3 of 34 films with an ending or moved ions that keep their phase. The largest gain was 0.09 J/m², or 8% of their mean surface energy. The records give the forms so found, but a film with no such start may have missed as much."}, {"for": ["1 × (OH⁻ added on the polarisation's positive face and H⁺ added on its negative one)"], "about": "Single points, in VASP unless another code is named, on r²SCAN+rVV10 structures that the learned potential PET-MAD searched, at 0 K with static nuclei. One-shot HSE06 is HSE06's energy and levels on r²SCAN+rVV10's orbitals, without self-consistency. It hasn't been checked against measurements. A search with twice the effort, from another seed, found a lower form, by over 0.02 J/m², in 3 of 34 films with an ending or moved ions that keep their phase. The largest gain was 0.09 J/m², or 8% of their mean surface energy. The records give the forms so found, but a film with no such start may have missed as much. With hydrogen on the faces, the levels depend on which of several nearly tied arrangements is lowest. In 33 of our first 94 watered films with several forms, those within 0.1 eV of each other differed by over 0.5 eV in the vacuum's step, and by up to 1.9 eV, or 30% of an ionisation energy."}], "members": [{"member": "nothing", "note": "Its faces have over 11 μC/cm² of uncancelled charge. Its polar shift is only rough, and can be off by up to 40% of the crystal's. It's taken from its middle cations' bonded anions alone, as the film is too thin or too rearranged for their whole cages."}, {"member": "1 × (F⁻ added on the polarisation's positive face and O replaced by F on its negative one)", "note": "Its polar shift is only rough, and can be off by up to 40% of the crystal's. It's taken from its middle cations' bonded anions alone, as the film is too thin or too rearranged for their whole cages."}, {"member": "1 × (OH⁻ added on the polarisation's positive face and H⁺ added on its negative one)", "note": "Its polar shift is only rough, and can be off by up to 40% of the crystal's. It's taken from its middle cations' bonded anions alone, as the film is too thin or too rearranged for their whole cages."}]}]}